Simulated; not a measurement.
{"formula": "BrCl", "space_group": "Cmcm", "property": "band gap under pressure", "method": {"name": "r²SCAN+rVV10, from cells of slightly less and more volume with the shape and atoms relaxed, at 0 K", "program": "dft", "known_error": "In our tests of r²SCAN on nine mostly stiff crystals without moments, the gap's dE/d ln V was on average 1.0 eV from the measured one and its dE/dP 7 meV per GPa, though a soft crystal's error per GPa can be many times that."}, "notes": ["Its molecules, chains or layers are only weakly bound to one another, so the modulus, and any slope per GPa, is rough.", "The remaining notes are on the crystal's structure and ground state.", "The gap of a halide in r²SCAN+rVV10 is typically 25 to 35% too narrow, by our tests."], "caution": "Some of these results are doubtful; see the notes after them.", "values": {"gap_slope_with_pressure_meV_per_GPa": -26.1, "gap_slope_with_log_volume_eV": 0.31, "least_direct_gap_slope_with_log_volume_eV": 0.18, "hydrostatic_bulk_modulus_GPa": 11.9}, "structure": {"cell": {"a": 6.391, "b": 4.568, "c": 7.703}, "sites": [["Br", "4a", 0, 0, 0], ["Cl", "4c", 0, 0.3131, 0.25]], "relaxed_in": "r²SCAN+rVV10", "starting_structure": "a calculated one from the Materials Project"}, "ground_state": {"method": "r²SCAN+rVV10", "program": "dft", "energy_above_hull_meV_per_atom": 0, "band_gap_eV": 1.95, "magnetic_order": "none"}, "notes_on_the_results": {"notes": ["With 2% less and more volume (steps of 0.02 in ln V), and the shape and atoms relaxed, the pressure changes by +0.26 and −0.22 GPa, which is a bulk modulus of 11.9 GPa. Each 1% of volume changes a by 0.48%, b by 0.50% and c by 0.02%.", "The r²SCAN+rVV10 gap changes by −6 meV when squeezed and by +7 meV when stretched, so dE/d ln V is 0.31 eV and dE/dP is −26.1 meV per GPa.", "The least direct gap changes by −3 meV when squeezed and by +4 meV when stretched, so its dE/d ln V is 0.18 eV and its dE/dP is −15.2 meV per GPa.", "A slope of under 1 eV in the volume is within the method's error, so even its sign is unsure.", "The remaining notes are on the crystal's structure and ground state.", "The crystal's relaxation began in space group Cmc2_1 with 4 atoms in the primitive cell, and ended within 0.03 Å of the higher symmetry of space group Cmcm."]}, "run_times": {"this_property": ["r²SCAN+rVV10 relaxation in a fixed cell, 6 runs (4 atoms, 336 k-points): from 12 s (1 step) to 23 s (3 steps) on 4 vCPUs (AMD EPYC), summing to 1.7 min.", "r²SCAN+rVV10 single point with band energies, 3 runs (4 atoms, 96 k-points, bands at 61 k-points): 8 to 10 s each on 4 vCPUs (AMD EPYC), summing to 26 s.", "Together these used 8.5 vCPU-minutes."]}}